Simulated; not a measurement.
{"formula": "YCr4Fe8", "space_group": "I4/mmm", "property": "magnetic ground state among collinear orders", "method": {"name": "r²SCAN", "program": "dft", "known_error": "On metals of V to Ni other than oxides and halides in our tests, it told rightly whether a magnet has a net moment or is an antiferromagnet in 82 of 96, made strong magnets' net moments 14% too large on average, and gave moments to 13 of 22 that have no magnetic order. Its competing phases and elements may have used any of our builds. Put on one zero, their energies agreed within 0.13 meV per atom in nine of ten, but about one magnetic run in fifty ended in another state."}, "notes": ["The moments are spins alone, and a site's is that within a sphere whose radius is about 0.4 of its atom's shortest bond.", "A label such as Fe1 counts that element's sites, in the structure's order.", "The polarisation is averaged over about 0.1 eV.", "Moments that are too large can reverse the polarisation's sign, as they do in iron.", "r²SCAN puts the magnetic metals Cr, Fe and Co too low in energy beside many of their compounds, so one that has been made can seem unstable, most of all where that element is among its competing phases.", "In our tests r²SCAN made most magnetic metals' net moments too large, a few by over half. A weak moment can be several times too large, and even a large one may not be real."], "caution": "Some of these results are doubtful; see the notes after them.", "values": {"magnetic_order": "ferrimagnetic", "kind_of_order_is_decided_in_this_method": true, "net_moment_μB_per_formula_unit": 15.42, "magnetisation_T": 1.07, "site_moments_μB": {"Y": -0.3, "Cr": -0.59, "Fe1": 2.34, "Fe2": 2.7}, "spin_polarisation_at_fermi_level_percent": 19, "list_of_orders": [{"order": "parallel spins on Fe1 and Fe2 with Cr opposed", "energy_meV_per_magnetic_atom": 0}, {"order": "spins opposed in all of the Cr–Cr pairs at 2.12 Å, none of the Fe1–Fe1 pairs at 2.35 Å, half of the Fe1–Fe2 pairs at 2.43 Å, half of the Cr–Fe2 pairs at 2.56 Å and none at 2.67 Å (1.4 μB on Cr)", "energy_meV_per_magnetic_atom": 90}, {"order": "spins opposed in none of the Cr–Cr pairs at 2.12 Å, none of the Fe1–Fe1 pairs at 2.35 Å, half of the Fe1–Fe2 pairs at 2.43 Å, none of the Cr–Fe2 pairs at 2.56 Å and all at 2.67 Å", "energy_meV_per_magnetic_atom": 102}]}, "structure": {"cell": {"a": 8.457, "c": 4.706}, "sites": [["Y", "2a", 0, 0, 0], ["Cr", "8i", 0.3745, 0, 0], ["Fe", "8f", 0.25, 0.25, 0.25], ["Fe", "8j", 0.2751, 0.5, 0]], "relaxed_in": "r²SCAN", "starting_structure": "a calculated one from the Materials Project"}, "ground_state": {"method": "r²SCAN", "program": "dft", "energy_above_hull_meV_per_atom": 197}, "notes_on_the_results": {"notes": ["By their coarse meshes of k-points, the list's energies can be several meV off.", "The search of magnetic orders also led to another form, with space group Fmm2 and 13.50 Å³ per atom, which is 39 meV per atom lower, and which the energy above the hull doesn't count. That form is ferrimagnetic, with moments of up to 2.78 μB within atomic spheres.", "Spins are parallel out to 2.43 Å, and opposed in all of the Cr–Fe2 pairs at 2.56 Å and in all of the Cr–Fe1 pairs at 2.64 Å.", "This is the lowest state, but for one that is told of below, found from 26 collinear starts. The list's distances and energies, per Cr or Fe atom, are from rougher runs with fewer k-points, on the structure relaxed from parallel spins. With the two compared states relaxed and with the full k-points, the best other state whose large spins aren't parallel lies 69 meV per Cr or Fe atom higher. The list leaves out further states, from +108 up.", "The best other state has relaxed into a structure that differs from the ground state's by a strain of up to 2.5% and shifts of up to 0.11 Å. A start with parallel spins that is relaxed from there falls into another state of its spins, and ends in another form, 39 meV per atom below the one whose results are given here. So the difference between the orders holds a change of structure, and isn't only a coupling of the spins."]}}